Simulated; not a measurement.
{"formula": "HfZrO4", "space_group": "P-1", "property": "infrared spectrum", "method": {"name": "r²SCAN, from the harmonic vibrations at Γ and the Born charges", "program": "dft", "known_error": "In our tests of r²SCAN on 200 measured infrared and Raman lines of 41 crystals, half of the frequencies were within 1.6% and nine in ten within 7%, soft ones worst, but no intensity was compared with a measurement."}, "notes": ["By symmetry, the optical modes are 18Ag, seen in Raman spectra alone; and 15Au, seen in infrared spectra alone.", "The lines are at their harmonic, transverse frequencies. Stability away from Γ wasn't calculated. Intensities are areas, averaged over directions and for a mole of the formula as it's written. A relative one has the largest as 100, and is null where symmetry forbids the line. Only the main shares of the kinetic energy are given. A line with no motion named may still stretch bonds.", "The values leave out spin–orbit coupling.", "The remaining notes are on the crystal's structure and ground state.", "The gap in r²SCAN is typically 20 to 30% too narrow, by our tests."], "structure": {"cell": {"a": 5.134, "b": 5.204, "c": 5.313, "alpha": 89.89, "beta": 80.57, "gamma": 89.85}, "sites": [["Hf", "2i", 0.223, 0.4588, 0.2084], ["Zr", "2i", 0.2246, 0.0427, 0.7095], ["O", "2i", 0.0505, 0.7553, 0.9783], ["O", "2i", 0.052, 0.7404, 0.4781], ["O", "2i", 0.429, 0.1673, 0.3436], ["O", "2i", 0.4319, 0.3343, 0.8448]], "relaxed_in": "r²SCAN", "starting_structure": "an ordered model of a disordered alloy, made by putting other elements into a structure from the Materials Project or the Crystallography Open Database and relaxing it with the learned potential PET-OMat"}, "values": {"infrared_active_lines": 15, "strongest_line_cm-1": 311, "its_intensity_km_per_mol": 1482, "total_intensity_km_per_mol": 6875, "highest_polar_longitudinal_frequency_cm-1": 805, "lines": [{"frequency_cm-1": 109, "symmetry": "Ag", "relative_intensity": null, "raman_active": true, "kinetic_energy": "O 90%"}, {"frequency_cm-1": 137, "symmetry": "Ag", "relative_intensity": null, "raman_active": true, "kinetic_energy": "Hf 89%"}, {"frequency_cm-1": 147, "symmetry": "Ag", "relative_intensity": null, "raman_active": true, "kinetic_energy": "Hf 72%, Zr 26%"}, {"frequency_cm-1": 153, "symmetry": "Au", "relative_intensity": 0, "raman_active": false, "kinetic_energy": "Zr 55%, Hf 40%"}, {"frequency_cm-1": 157, "symmetry": "Ag", "relative_intensity": null, "raman_active": true, "kinetic_energy": "Hf 68%, Zr 21%"}, {"frequency_cm-1": 206, "symmetry": "Ag", "relative_intensity": null, "raman_active": true, "kinetic_energy": "Zr 87%"}, {"frequency_cm-1": 211, "symmetry": "Au", "relative_intensity": 6, "raman_active": false, "kinetic_energy": "Hf 40%, Zr 38%, O 22%"}, {"frequency_cm-1": 225, "symmetry": "Au", "relative_intensity": 20, "raman_active": false, "kinetic_energy": "O 79%, Zr 20%"}, {"frequency_cm-1": 250, "symmetry": "Au", "relative_intensity": 26, "raman_active": false, "kinetic_energy": "O 86%"}, {"frequency_cm-1": 278, "symmetry": "Ag", "relative_intensity": null, "raman_active": true, "kinetic_energy": "Zr 43%, O 28%, Hf 28%"}, {"frequency_cm-1": 284, "symmetry": "Au", "relative_intensity": 3, "raman_active": false, "kinetic_energy": "O 44%, Zr 38%, Hf 19%"}, {"frequency_cm-1": 311, "symmetry": "Au", "relative_intensity": 100, "raman_active": false, "kinetic_energy": "O 85%", "motion": "stretches Zr–O and Hf–O"}, {"frequency_cm-1": 313, "symmetry": "Ag", "relative_intensity": null, "raman_active": true, "kinetic_energy": "Zr 62%, O 31%"}, {"frequency_cm-1": 327, "symmetry": "Ag", "relative_intensity": null, "raman_active": true, "kinetic_energy": "O 53%, Zr 34%"}, {"frequency_cm-1": 329, "symmetry": "Ag", "relative_intensity": null, "raman_active": true, "kinetic_energy": "O 96%"}, {"frequency_cm-1": 329, "symmetry": "Au", "relative_intensity": 41, "raman_active": false, "kinetic_energy": "O 81%", "motion": "stretches Hf–O and Zr–O"}, {"frequency_cm-1": 344, "symmetry": "Au", "relative_intensity": 65, "raman_active": false, "kinetic_energy": "O 84%", "motion": "stretches Zr–O"}, {"frequency_cm-1": 370, "symmetry": "Ag", "relative_intensity": null, "raman_active": true, "kinetic_energy": "O 91%", "motion": "stretches Zr–O and Hf–O"}, {"frequency_cm-1": 388, "symmetry": "Ag", "relative_intensity": null, "raman_active": true, "kinetic_energy": "O 98%", "motion": "stretches Hf–O and Zr–O"}, {"frequency_cm-1": 392, "symmetry": "Au", "relative_intensity": 47, "raman_active": false, "kinetic_energy": "O 76%", "motion": "stretches Hf–O"}, {"frequency_cm-1": 402, "symmetry": "Au", "relative_intensity": 59, "raman_active": false, "kinetic_energy": "O 88%", "motion": "stretches Zr–O"}, {"frequency_cm-1": 480, "symmetry": "Ag", "relative_intensity": null, "raman_active": true, "kinetic_energy": "O 99%", "motion": "stretches Zr–O and Hf–O"}, {"frequency_cm-1": 485, "symmetry": "Au", "relative_intensity": 25, "raman_active": false, "kinetic_energy": "O 98%", "motion": "stretches Zr–O and Hf–O"}, {"frequency_cm-1": 498, "symmetry": "Au", "relative_intensity": 32, "raman_active": false, "kinetic_energy": "O 98%", "motion": "stretches Hf–O and Zr–O"}, {"frequency_cm-1": 502, "symmetry": "Ag", "relative_intensity": null, "raman_active": true, "kinetic_energy": "O 100%", "motion": "stretches Hf–O and Zr–O"}, {"frequency_cm-1": 541, "symmetry": "Ag", "relative_intensity": null, "raman_active": true, "kinetic_energy": "O 99%", "motion": "stretches Hf–O and Zr–O"}, {"frequency_cm-1": 558, "symmetry": "Ag", "relative_intensity": null, "raman_active": true, "kinetic_energy": "O 100%", "motion": "stretches Hf–O and Zr–O"}, {"frequency_cm-1": 582, "symmetry": "Au", "relative_intensity": 17, "raman_active": false, "kinetic_energy": "O 99%", "motion": "stretches Hf–O and Zr–O"}, {"frequency_cm-1": 616, "symmetry": "Ag", "relative_intensity": null, "raman_active": true, "kinetic_energy": "O 100%", "motion": "stretches Hf–O and Zr–O"}, {"frequency_cm-1": 644, "symmetry": "Ag", "relative_intensity": null, "raman_active": true, "kinetic_energy": "O 99%", "motion": "stretches Hf–O and Zr–O"}, {"frequency_cm-1": 646, "symmetry": "Au", "relative_intensity": 0, "raman_active": false, "kinetic_energy": "O 100%", "motion": "stretches Zr–O and Hf–O"}, {"frequency_cm-1": 722, "symmetry": "Au", "relative_intensity": 21, "raman_active": false, "kinetic_energy": "O 99%", "motion": "stretches Hf–O and Zr–O"}, {"frequency_cm-1": 759, "symmetry": "Ag", "relative_intensity": null, "raman_active": true, "kinetic_energy": "O 99%", "motion": "stretches Hf–O and Zr–O"}]}, "ground_state": {"method": "r²SCAN", "program": "dft", "energy_above_hull_meV_per_atom": 0, "magnetic_order": "none"}, "notes_on_the_results": {"notes": ["The Born charges, as means over directions and each element's atoms, are 5.20 for Hf, 5.24 for Zr and −2.61 for O."]}, "run_times": {"this_property": ["r²SCAN DFPT Γ-point phonons, permittivity and Born charges with their ground state (12 atoms, 72 k-points, further k-points of its own for the field's response): 25 s on 16 vCPUs (AMD EPYC)."]}}